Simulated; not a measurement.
{"formula": "CaZnGe2", "space_group": "P2_1/m", "property": "Bader charges", "method": {"name": "r²SCAN, with Bader's analysis of the density", "program": "our DFT code", "known_error": "In our tests on over 100 crystals, our DFT code's and VASP's mean charges of an element differed by 0.01 e in the median, and by about 0.3 e at most, in perchlorates, where our DFT code's match a calculation with all the electrons."}, "notes": ["Sites are numbered by element in the order of the structure's list, and are given only where an element's atoms differ by 0.05 e or more.", "A Bader charge is not an oxidation state: in a salt it's usually smaller, and in an alloy it also counts how the atoms share the space.", "Our own script averages the atoms' charges, and gives any maximum of the density on a bond between two like atoms of a non-metal or metalloid to those atoms.", "Electrons between the atoms, as in an electride, count as an atom's unless the density has a maximum there."], "values": {"mean_charges_e": {"Ca": 1.4, "Zn": -0.03, "Ge": -0.69}, "charges_of_unlike_sites_e": {"Ge1": -0.82, "Ge2": -0.55}, "mean_basin_volumes_Å3": {"Ca": 14.7, "Zn": 17.0, "Ge": 25.4}}, "structure": {"cell": {"a": 4.599, "b": 4.051, "c": 9.169, "beta": 105.16}, "sites": [["Ca", "2e", 0.0849, 0.25, 0.2045], ["Zn", "2e", 0.3176, 0.25, 0.6581], ["Ge", "2e", 0.5439, 0.25, 0.9286], ["Ge", "2e", 0.7451, 0.25, 0.5097]], "relaxed_in": "r²SCAN", "starting_structure": "a calculated one from the Alexandria database"}, "ground_state": {"method": "r²SCAN", "program": "our DFT code", "energy_above_hull_meV_per_atom": 65, "magnetic_order": "none"}, "run_times": {"this_property": ["Our DFT code, r²SCAN single point with Bader charges (8 atoms, 528 k-points): 15 s on 16 vCPUs (AMD EPYC)."]}}